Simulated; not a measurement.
{"formula": "TlMnAuCl6", "space_group": "C2", "property": "magnetic ordering temperature, exchange couplings and magnons", "method": {"name": "r²SCAN+U+rVV10 (U = 1.7 eV on Mn) fit to collinear orders' energies, with a classical Monte Carlo", "program": "The DFT code and UppASD 6.0.2", "known_error": "On oxides and fluorides with a U it was mostly too low, and came within a quarter of the measured ordering temperature for 7 of 9 in our first test but only 1 of 11 in a second, where it gave 0.1 to 2 times the measured one, and it was far too high for a ferromagnetic iodide."}, "notes": ["These values belong to the calculated collinear order, which may well not be the real one, and another order would have others.", "The couplings are from the energies of collinear orders, with the relaxed crystal held. 16 runs were made, in cells of up to 36 atoms. The k-meshes have 18 to 48 points.", "The Curie–Weiss temperature is much rougher than an ordering temperature, and can have the wrong sign where couplings compete.", "With the same couplings, quantum spins S would have mean-field and Curie–Weiss temperatures (S + 1)/S times as large as these classical ones.", "With a U the couplings and magnons may still be too strong. Classical spins order too low, which can hide that in the temperature.", "The values leave out spin–orbit coupling.", "The remaining notes are on the crystal's structure and ground state.", "In our tests on five chlorides and bromides, the gap in r²SCAN with a U was up to 1.5 eV too narrow.", "r²SCAN+U+rVV10 can choose the wrong magnetic order, or give one to a crystal that really has none."], "caution": "Some of these results are doubtful; see the notes after them.", "values": {"neel_temperature_K": null}, "structure": {"cell": {"a": 7.008, "b": 10.497, "c": 6.997, "beta": 96.88}, "sites": [["Tl", "2a", 0, 0, 0], ["Mn", "2b", 0, 0.3135, 0.5], ["Au", "2b", 0, 0.677, 0.5], ["Cl", "4c", 0.1412, 0.5164, 0.693], ["Cl", "4c", 0.1678, 0.1997, 0.7624], ["Cl", "4c", 0.1822, 0.8302, 0.6779]], "relaxed_in": "r²SCAN+U+rVV10 (U = 1.7 eV on Mn)", "starting_structure": "a calculated one from the Alexandria database"}, "ground_state": {"method": "r²SCAN+U+rVV10", "program": "dft", "energy_above_hull_meV_per_atom": 86, "magnetic_order": "antiferromagnetic", "kind_of_order_is_decided_in_this_method": false}, "notes_on_the_results": {"notes": ["The fit is too poor for any of the figures below to be given as a value. Such a misfit comes from couplings of more than two spins, from orbitals that are filled differently in different orders, or from longer couplings than could be fitted.", "They are fitted to E = −Σ J e·e over pairs of unit vectors, so a positive J favours parallel spins. There are 5 couplings, out to 9.3 Å, which take in those of longer bonds. Of the couplings, 3 are too small to tell from none, and taken as none. The fit misses the energies by 0.10 meV per spin, where those energies span 0.61 meV per spin. The spins are Mn 5.0 μB, by the orders' net moments.", "The chief couplings in meV, each with the first atom's number of such neighbours and how their spins lie: Mn–Mn −0.20 (2 at 7.00 Å, opposed), −0.08 (2 at 7.00 Å, parallel).", "All of one atom's couplings add up to: Mn +0.25 meV. In such a sum each counts as positive where it favours this order. In the model, parallel spins lie 0.41 meV per spin above this order, with the structure held.", "Cooled in UppASD, the model ends in a spiral or canted state, 0.16 meV per spin below this order. That gain is 55.7% of the cooled state's energy. In that state the Mn–Mn pairs at 7.00 Å that are parallel in this order have a mean cosine of −1.00. The gain is under twice what the fit misses its own energies by, so it doesn't show which state is really lower.", "In a classical Monte Carlo (UppASD) the cooled state orders at 0.83 K, against 2.2 K in mean field. That state isn't the collinear order that was calculated. In one direction its order has next to no stiffness, since its layers or chains are hardly coupled or since couplings cancel, and a lone layer or chain of such spins never quite orders. So the Monte Carlo's figure is only an estimate: the temperature at which the order spreads across the finite sample that was simulated, or across one of its layers. Whether and where the real crystal orders would depend on its anisotropy and on quantum fluctuations, which are left out. The Curie–Weiss temperature is −2.2 K for these classical spins.", "The remaining notes are on the crystal's structure and ground state.", "The magnetic order is undecided, since the lowest states are too close to rank with confidence.", "The gap depends on the order: in r²SCAN+U+rVV10 and on the same k-points, another state, with a net moment of 5.0 μB per formula unit, has a gap that is 0.19 eV narrower."]}, "run_times": {"this_property": ["r²SCAN+U+rVV10 single point, 16 runs (spin-polarised): from 11 s (18 atoms, 40 k-points) to 65 s (18 atoms, 48 k-points) on 16 vCPUs, summing to 10 min.", "UppASD, classical Heisenberg Monte Carlo temperature scan with the model's ground state (2 spins and 4 couplings per cell, supercells of some thousands of spins): 67 s on 16 vCPUs (AMD EPYC).", "Together these used 3.0 vCPU-hours."]}}